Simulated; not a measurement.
{"formula": "Cr4N", "space_group": "I4_1md", "property": "magnetic ground state among collinear orders", "method": {"name": "r²SCAN", "program": "dft", "known_error": "On metals of V to Ni other than oxides and halides in our tests, it told rightly whether a magnet has a net moment or is an antiferromagnet in 82 of 96, made strong magnets' net moments 14% too large on average, and gave moments to 13 of 22 that have no magnetic order. Its competing phases and elements may have used any of our builds. Put on one zero, their energies agreed within 0.13 meV per atom in nine of ten, but about one magnetic run in fifty ended in another state."}, "notes": ["The moments are spins alone, and a site's is that within a sphere whose radius is about 0.4 of its atom's shortest bond.", "A label such as Cr2 counts that element's sites, in the structure's order.", "Plain r²SCAN's moments in the antiferromagnetic metals that we tested were about right where the measured ones are large, but 1 to 2 μB too high where those are about 2 μB or less. Plain r²SCAN also gives moments, small or large, to many metals that have no magnetic order.", "r²SCAN's large moments on Cr made several metals' volumes over 5% too large in our tests.", "r²SCAN puts the magnetic metals Cr, Fe and Co too low in energy beside many of their compounds, so this crystal's energy above the hull may be too high."], "caution": "Some of these results are doubtful; see the notes after them.", "structure": {"cell": {"a": 6.504, "c": 5.725}, "sites": [["Cr", "8b", 0, 0.2047, 0], ["Cr", "8b", 0, 0.2219, 0.5002], ["N", "4a", 0, 0, 0.7519]], "relaxed_in": "r²SCAN", "starting_structure": "a calculated one from the Alexandria database"}, "values": {"magnetic_order": "antiferromagnetic", "kind_of_order_is_decided_in_this_method": true, "net_moment_μB_per_formula_unit": 0.0, "site_moments_μB": {"Cr2": [2.58, -2.58], "Cr1": [1.98, -1.98], "N": [0.12, -0.12]}, "list_of_orders": [{"order": "the ground state's order (spins opposed in none of the Cr1–Cr1 pairs at 2.66 Å, all of the Cr1–Cr2 pairs at 2.66 Å, all of the Cr2–Cr2 pairs at 2.72 Å, none of the Cr1–Cr1 pairs at 3.84 Å and none of the bridged Cr1–Cr2 pairs at 3.99 Å)", "energy_meV_per_magnetic_atom": -170}, {"order": "spins opposed in none of the Cr1–Cr1 pairs at 2.66 Å, all of the Cr1–Cr2 pairs at 2.66 Å, none of the Cr2–Cr2 pairs at 2.72 Å, none of the Cr1–Cr1 pairs at 3.84 Å and all of the bridged Cr1–Cr2 pairs at 3.99 Å", "energy_meV_per_magnetic_atom": 0}, {"order": "spins opposed in none of the Cr1–Cr1 pairs at 2.66 Å, none of the Cr1–Cr2 pairs at 2.66 Å, all of the Cr2–Cr2 pairs at 2.72 Å, none of the Cr1–Cr1 pairs at 3.84 Å and all of the bridged Cr1–Cr2 pairs at 3.99 Å", "energy_meV_per_magnetic_atom": 37}, {"order": "spins opposed in all of the Cr1–Cr1 pairs at 2.66 Å, half of the Cr1–Cr2 pairs at 2.66 Å, half of the Cr2–Cr2 pairs at 2.72 Å, all of the Cr1–Cr1 pairs at 3.84 Å and all of the bridged Cr1–Cr2 pairs at 3.99 Å", "energy_meV_per_magnetic_atom": 150}]}, "ground_state": {"method": "r²SCAN", "program": "dft", "energy_above_hull_meV_per_atom": 171}, "notes_on_the_results": {"notes": ["By their coarse meshes of k-points, the list's energies can be several meV off.", "The crystal's relaxation began in space group Fdd2 with 10 atoms in the primitive cell, and ended within 0.03 Å of the higher symmetry of space group I4_1md.", "Spins are opposed in all of the Cr1–Cr2 pairs at 2.66 Å and in all of the Cr2–Cr2 pairs at 2.72 Å. The spins form alternating (100) layers, 1.6 Å apart. The pairs that N bridges at over 140° are Cr–N–Cr at 3.84 Å (179°) and 3.99 Å (178°), all parallel.", "This is the lowest state found from 65 collinear starts. The list's distances and energies, per Cr, are from rougher runs with fewer k-points, on one structure close to the final one. With the two compared states relaxed and with the full k-points, this state lies 121 meV per Cr below the state that parallel spins led to. Some spins of a parallel start turned over by themselves, so there is no relaxed parallel state to compare with. The list leaves out further states, from +80 up."]}}